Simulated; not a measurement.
{"title": "Diffusion of Sc through TiAl₃, by Al vacancies", "series": ["Guests in TiAl₃, on the Al site", "Sc in intermetallic compounds, on a host atom's site"], "method": "Plane-wave PAW DFT in our DFT code, in a neutral periodic cell of the ideal crystal, of fixed size, at 0 K, with no zero-point energy or spin–orbit coupling. The learned potential PET-MAD-S 1.6 proposed starting structures, and gives none of the values. r²SCAN relaxed them with quicker settings: a 2×2×2 k-mesh, a smearing of 0.2 eV, coarser grids, larger cores for a host's late metals, and plane waves that fade out around 390 eV. r²SCAN's energies are single points at those structures, on a 6×6×5 mesh (interpolated from a coarser one) with that cutoff at 390 eV and a search for lower electronic and magnetic states, and are extrapolated from a smearing of 0.1 eV to none. PBEsol, RPBE and optB86b-vdW gave single points on the coarse mesh, with spin only where r²SCAN has moments and with those structures stretched to each one's own lattice, and take r²SCAN's correction for the mesh.", "search": "The potential found 20 forms and tried 74 paths between them. r²SCAN then made 15 relaxations, screened the saddles that could matter by single points, and made 4 climbing-image elastic bands, from bent starts. No saddle's vibrations were calculated. The search allows one vacancy, within 5.2 Å of the guest, and at most one host atom on a wrong site, so it leaves out clusters of vacancies. This is diffusion through the perfect lattice, while in a real film grain boundaries are often much faster.", "definitions": "The migration barrier is the highest saddle of the lowest path found on which the guest can travel without end, over the defect's lowest form. The pair has to travel as a whole, so the vacancy must also get round the guest, or leave it and come back. A binding energy is positive where the two attract. The activation energies are the highest saddle over the lone guest on its site, with and without the cost of making the vacancy, and hold at low temperature while few guests are paired. But where a vacancy costs less than the binding energy, most guests on these sites are paired in equilibrium, so the one with equilibrium vacancies counts from the pair, and equals the migration barrier. Clusters aren't allowed for. A guest that prefers another sort of site has to pay that difference too. A removed host atom goes to a reservoir at either of two limits. Each is where the host meets that pure element (hexagonal close-packed Ti; face-centred cubic Al) or, if that comes first, where the other element's vacancies cost nothing. Each method has its own limits, which are named as in r²SCAN. These are outer bounds, which ignore antisites, the host's other compounds and any that the guest would form. A relaxation volume is by how much the defect would swell the crystal at a fixed shape (which the bulk modulus also assumes), and directions are on the conventional cell's three axes.", "known_errors": "Against measurements, the main method's activation energies with equilibrium vacancies, taken at a pure element's chemical potential or midway between the two and not at these records' narrower limits, were 51% off on average (2.25 eV, and at worst 101% too high, for Mo in MoSi₂) for 10 cases in TiC, ZrC, NbC, NiAl, MoSi₂, TiSi₂, CoSi₂ and TiN, and 9 were too high. That misses our mark for the values. The other functionals erred alike. The cell's size and the search's limits explain a part. The rest, which wasn't tested, is probably that real samples are off stoichiometry, and diffuse by clusters of defects or along boundaries. So diffusion in a real film may be many decades faster. The barrier wasn't checked apart from the other terms. In tests, a final mesh 1.6 times as dense moved 9 barriers by 0.01 eV on average (0.4% of their size, and 0.03 eV at most), and 21 vacancies' formation energies by 0.03 eV on average (1.4% of their size, and 0.13 eV at most). Cells of twice the size moved 14 barriers by 0.09 eV on average (3.0% of their size, and 0.39 eV at most), and 12 vacancies' formation energies by 0.07 eV on average (2.3% of their size, and 0.29 eV at most). VASP in our DFT code's place moved 7 barriers by 0.01 eV on average (0.3% of their size, and 0.02 eV at most), and 4 vacancies' formation energies by 0.01 eV on average (0.3% of their size, and 0.02 eV at most). The search can miss a lower path or form. Of 53 routes that a test searched again, twice as hard and with other potentials, 4 ended with a saddle or a resting form over 0.1 eV lower, and 2 with one that much higher, by up to 23% of the barrier. Binding energies are less sure in proportion. The denser mesh moved 7 of them by 0.03 eV on average (9% of their size, and 0.06 eV at most), and the larger cells moved 10 by 0.04 eV (10%, and 0.14 eV at most).", "doubts": ["Some of these results are doubtful; see the notes after them."], "host": {"name": "TiAl₃", "structure": "TiAl₃ type", "space_group": "I4/mmm (139)", "r²SCAN lattice constants, Å": [3.825, 3.825, 8.56], "r²SCAN bulk modulus, GPa": 115, "supercell": "108 sites, at least 11.48 Å from their images", "formation energy, eV per atom": {"r²SCAN": -0.44, "PBEsol": -0.4, "RPBE": -0.39, "optB86b-vdW": -0.4}, "r²SCAN mean Bader charges, e": {"Ti": 0.9, "Al": -0.3}, "r²SCAN chemical potentials, in eV from the pure elements'": {"Ti-rich": {"Ti": 0.0, "Al": -0.58}, "Al-rich": {"Ti": -1.74, "Al": 0.0}}}, "values": {"migration barrier, eV": {"r²SCAN": 1.95, "PBEsol": 1.72, "RPBE": 1.69, "optB86b-vdW": 1.68}, "vacancy's formation energy, eV": {"against pure Al": {"r²SCAN": 2.55, "PBEsol": 2.56, "RPBE": 2.28, "optB86b-vdW": 2.44}, "Ti-rich": {"r²SCAN": 1.97, "PBEsol": 2.02, "RPBE": 1.76, "optB86b-vdW": 1.9}, "Al-rich": {"r²SCAN": 2.55, "PBEsol": 2.56, "RPBE": 2.28, "optB86b-vdW": 2.44}}, "activation energy with equilibrium vacancies, eV": {"Ti-rich": {"r²SCAN": 3.1, "PBEsol": 2.95, "RPBE": 2.72, "optB86b-vdW": 2.81}, "Al-rich": {"r²SCAN": 3.68, "PBEsol": 3.49, "RPBE": 3.24, "optB86b-vdW": 3.34}}, "binding energy of the lowest pair, eV": {"r²SCAN": 0.82, "PBEsol": 0.78, "RPBE": 0.73, "optB86b-vdW": 0.78}, "activation energy at a fixed concentration of vacancies, eV": {"r²SCAN": 1.13, "PBEsol": 0.94, "RPBE": 0.96, "optB86b-vdW": 0.9}, "the path's highest hop that moves the guest": {"in which": "the guest moves 1.03 Å", "its top over the lowest pair, eV": {"r²SCAN": 0.95, "PBEsol": 0.82, "RPBE": 0.85, "optB86b-vdW": 0.85}}, "directions": "That barrier is for travel within the (0 0 1) plane or any equivalent. A vacancy that goes further than 5.2 Å from the guest wasn't tried, and might open more directions at that barrier.", "migration barrier in all three dimensions (an upper bound), eV": {"r²SCAN": 2.53, "PBEsol": 2.33, "RPBE": 2.23, "optB86b-vdW": 2.26}, "agreement": "r²SCAN, PBEsol, RPBE and optB86b-vdW put the migration barrier from 1.68 to 1.95 eV, a spread of 14% of r²SCAN's value."}, "rates": {"about": "Each is log₁₀ of a rate in s⁻¹, as ν exp(−E/kT) with that functional's energy. ν is 5.3 THz, the frequency in a sine-shaped well of the limiting hop's r²SCAN height, length and mass. That leaves out the entropy and the number of equivalent hops, which can add two or more decades, and an error of 0.1 eV is 0.75 decades at 400 °C.", "one pair's passages over the highest saddle": {"100 °C": {"r²SCAN": -13.6, "PBEsol": -10.5, "RPBE": -10.0, "optB86b-vdW": -10.0}, "400 °C": {"r²SCAN": -1.9, "PBEsol": -0.1, "RPBE": 0.1, "optB86b-vdW": 0.1}, "800 °C": {"r²SCAN": 3.6, "PBEsol": 4.7, "RPBE": 4.8, "optB86b-vdW": 4.8}}}, "the lowest form, in r²SCAN": {"form": "The guest is on a site of Al, 0.3 Å from its centre. Empty or shared site: Ti (2.4 Å from the guest). An atom of Ti (3.5 Å from the guest) stands on a site of Al.", "guest's nearest atoms' distances, Å": {"Al": [2.82, 2.82, 2.85, 2.85, 3.0, 3.0, 3.02, 3.03, 3.43], "Ti": [2.83, 2.85, 3.04, 3.5]}, "guest's Bader charge, e": 1.29, "guest's Bader volume, Å³": 12.2, "guest's moment, μB": 0.11, "relaxation volume, Å³": 4.7, "atoms around the guest (x y z from it, Å)": "Al -1.75 -0.26 2.19; Al -1.75 -0.26 -2.19; Ti 2.20 1.77 0.00; Al 0.27 1.75 2.23; Al 0.26 1.75 -2.23; Ti -1.76 -2.25 0.00; Al 2.12 -0.22 2.11; Al 2.12 -0.22 -2.12; Al 0.20 -2.16 2.11; Al 0.20 -2.16 -2.11; Ti 2.12 -2.18 0.00; Al 0.07 3.43 0.00"}, "the highest saddle, in r²SCAN": {"on a hop in which": "an atom of Al moves 2.52 Å", "that atom's nearest atoms' distances, Å": {"Al": [2.63, 2.73, 2.74, 2.96, 3.21, 3.41], "Ti": [2.64, 2.69, 3.35], "Sc": [2.83]}, "guest's nearest atoms' distances, Å": {"Al": [2.75, 2.79, 2.83, 2.86, 2.91, 2.94, 2.97, 2.98, 3.47], "Ti": [2.83, 2.9, 2.98, 3.04]}, "guest's moment, μB": 0.23, "relaxation volume, Å³": 7.8, "atoms around the guest (x y z from it, Å)": "Al 2.12 1.76 -0.03; Al -1.91 -2.04 0.00; Al -2.61 1.09 0.02; Ti 0.13 1.74 -2.24; Al 0.12 1.71 2.29; Ti -1.83 -0.22 2.24; Al 2.01 -2.10 -0.02; Al -1.84 -0.19 -2.28; Al 2.03 -0.20 -2.16; Ti 2.05 -0.20 2.15; Al 0.11 -2.11 2.10; Ti 0.09 -2.12 -2.18; Al 0.04 3.47 -0.02"}, "path": {"about": "Energies here are r²SCAN's with the quicker settings, over form A, which is the lowest with the final ones. These hops can be repeated without end, and each round advances the guest by 1.91 Å along [0 1 0] on average.", "forms": {"A": {"energy, eV": 0.0, "form": "The guest is on a site of Al, 0.3 Å from its centre. Empty or shared site: Ti (2.4 Å from the guest). An atom of Ti (3.5 Å from the guest) stands on a site of Al."}, "B": {"energy, eV": 0.99, "form": "The guest lies off the sites, 0.84 Å from the nearest. Empty sites: Al (0.8 Å from the guest), Al (1.9 Å from the guest)."}, "C": {"energy, eV": 1.71, "form": "The guest is on a site of Al, 0.02 Å from its centre. Empty site: Al (3.8 Å from the guest)."}}, "hops": [{"from": "B", "to": "C", "in which": "an atom of Al moves 2.52 Å", "top, eV": 2.0}, {"from": "C", "to": "B", "in which": "an atom of Al moves 2.52 Å", "top, eV": 2.0}, {"from": "B", "to": "B", "in which": "the guest moves 1.03 Å", "top, eV": 1.02}]}, "notes_on_the_results": {"doubts": ["A host atom's hop limits the path, and atoms can take wrong sites well under its top. Cycles with two host atoms on wrong sites weren't tried, so the barrier is an upper bound.", "The host's atoms are arranged otherwise in the lowest pair than round the lone vacancy. The other methods take r²SCAN's choice for each, which may itself make their binding energies differ."]}, "run_times": ["r²SCAN relaxation of the perfect supercell, in our DFT code (108 atoms): 36 s on 16 vCPUs (AMD EPYC).", "r²SCAN single points at the full cutoff, on the fine mesh with a search for lower electronic states, and on the coarse mesh, in our DFT code, 2 runs (107 to 108 atoms): 503 to 811 s each on 16 vCPUs (AMD EPYC).", "single points in PBEsol, RPBE, optB86b-vdW, in our DFT code, 2 runs (107 to 108 atoms): 55 to 72 s each on 8 vCPUs (AMD EPYC).", "relaxations of a reference crystal or molecule in each functional, in our DFT code, 8 runs (1 to 4 atoms): 5 to 43 s each on 8 vCPUs (AMD EPYC, Intel Xeon).", "a search for forms and paths with the learned potential PET-MAD-S 1.6, which only proposes structures (107 atoms): 615 s on 8 vCPUs (AMD EPYC).", "a stretch of the search for the lowest path, which is many r²SCAN relaxations and elastic bands, in our DFT code (107 atoms): 94 s on one H100.", "r²SCAN single points at the full cutoff, on the fine mesh with a search for lower electronic states, and on the coarse mesh, in our DFT code, 5 runs (107 to 108 atoms): 42 to 93 s each on one H100.", "single points in PBEsol, RPBE, optB86b-vdW, in our DFT code, 2 runs (107 to 108 atoms): 19 to 74 s each on one H100.", "a search for single sites' forms with the learned potential PET-MAD-S 1.6, which only proposes structures, 2 runs (107 to 108 atoms): 114 to 367 s each on 4 vCPUs (AMD EPYC, Intel Xeon).", "r²SCAN relaxations of one site, in our DFT code, 2 runs (107 to 108 atoms): 94 to 139 s each on 8 vCPUs (AMD EPYC)."]}